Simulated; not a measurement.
{"formula": "PbGe2Br6", "space_group": "C2/m", "property": "effective masses", "method": {"name": "r²SCAN+rVV10 without spin–orbit coupling or phonons, as the bare bands' conductivity masses, averaged over each edge's carriers at 300 K", "program": "The DFT code and BoltzTraP2 26.3.1", "known_error": "Without spin–orbit coupling, masses in compounds of Tl, Pb, Bi, Po or At can be far off, and in our tests on two lead chalcogenides were about four times the measured ones or more."}, "notes": ["A carrier's mass is the harmonic mean over directions.", "The distance to the next band is the least at one k-point, among the states within 0.1 eV of the edge.", "Spin–orbit coupling on its heavy atoms can change the masses markedly.", "Coordinates of k are in the reciprocal axes of the conventional cell.", "The remaining notes are on the crystal's structure and ground state.", "Without spin–orbit coupling, the gap in r²SCAN+rVV10 of a halide of Tl or Pb is typically about 10% too narrow.", "With spin–orbit coupling a gap in r²SCAN+rVV10 is usually too narrow, so it needn't be nearer the real one than the gap without."], "values": {"electron_mass_mₑ": 0.45, "electron_masses_by_direction_mₑ": {"along b": 0.29, "at 23° from [101]": 0.36, "at 17° from [10−1]": 2.4}, "electron_mass_within_layers_mₑ": 0.32, "electron_density_of_states_mass_mₑ": 0.59, "effective_density_of_conduction_states_at_300_K_per_cm3": 1.1e+19, "conduction_bottom_at": "zone-boundary point k = (1, 0, −0.5)", "distance_to_the_next_conduction_band_eV": 0.52, "hole_mass_mₑ": 1.7, "hole_masses_by_direction_mₑ": {"at 8° from a": 1.2, "at 8° from the normal to the ab plane": 1.9, "along b": 2.2}, "hole_mass_within_layers_mₑ": 1.9, "hole_density_of_states_mass_mₑ": 3.7, "effective_density_of_valence_states_at_300_K_per_cm3": 1.8e+20, "valence_top_at": "near k = (0.99, 0.27, −0.48)", "distance_to_the_next_valence_band_eV": 0.01}, "structure": {"cell": {"a": 17.258, "b": 4.107, "c": 8.079, "beta": 99.84}, "sites": [["Pb", "2a", 0, 0, 0], ["Ge", "4i", 0.3298, 0, 0.6581], ["Br", "4i", 0.1781, 0, 0.1057], ["Br", "4i", 0.168, 0, 0.5853], ["Br", "4i", 0.4986, 0, 0.7282]], "relaxed_in": "r²SCAN+rVV10", "starting_structure": "a calculated one from the Alexandria database"}, "ground_state": {"method": "r²SCAN+rVV10", "program": "dft", "energy_above_hull_meV_per_atom": 34, "magnetic_order": "none"}, "run_times": {"this_property": ["r²SCAN+rVV10 single point with band energies, 5 runs (9 atoms, 36 k-points): from 8 s (bands at 58 k-points) to 30 s (bands at 320 k-points) on 16 vCPUs (Intel Xeon), summing to 84 s.", "r²SCAN+rVV10 single point with band energies (9 atoms, 36 k-points, bands at 1 k-point): 8 s on 4 vCPUs (Intel Xeon).", "BoltzTraP2, band interpolation and Boltzmann transport (9 atoms, 4 bands, 561 irreducible k-points): 5 s on 4 vCPUs (Intel Xeon).", "Together these used 23 vCPU-minutes."]}}